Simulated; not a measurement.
{"material": "amorphous SiO₂/largely crystalline HfO₂ with an oxide layer of 50% Ba and 50% Mg, at 10.9×10¹⁴ cations/cm²", "family": "thinner and thicker dipole layers between amorphous silica and largely crystalline hafnia", "design": {"dopant": "Ba", "codopant": "Mg", "share": 50, "cations": 12}, "added_cations_1e14_per_cm2": {"Ba": 5.44, "Mg": 5.44}, "method": "Learned potentials made this structure. NEP89 quenched the two films, and PET-MAD relaxed them, and then, with every mass set to 25 u, melted the middle of the stack at 5000 K, held it at 3200 K for 4.5 ps, cooled it to 1400 K in 9 ps and then to 100 K, and relaxed it. r²SCAN at 500 eV (PAW, Γ point, dipole correction) then relaxed it for up to 12 steps, towards 0.12 eV/Å. Atoms tagged 0 stayed where the potentials put them, and those tagged 2 moved as one body. The undoped stacks' and crystalline oxides' values were calculated beforehand in the DFT code, with the same PAW files. A threshold shift is the vacuum step of a blank, which is the same stack with a layer of HfO₂, less this stack's. The blank's layer has as many cations as this one. What HSE06 adds to the blank is taken from a blank with eight. No cell was tested for whether bonds still join the silica to the hafnia.", "check_against_measurements": "At this dose the method failed its check. With La, Al and Y, mean shifts from the blank were 0.37 V off, where predicting no shift gives 0.29, though the three came out in the measured order. From the stack with no layer, which wasn't the check's zero, they were 0.20 V off. The measured values were interpolated or scaled from other doses, and the other elements and quantities are unchecked at this one. No measured shift was compared for Ba. Measured with Mg alone, in other stacks: −0.2 V (Ritzenthaler et al., ICICDT 2015) and −0.5 V (Sato et al., VLSI Symposium 2008), both at unknown doses.", "limits": "There is no silicon channel, gate metal or fixed charge, and the layer was put at the interface by hand. The potentials have no explicit long-range electrostatics. PET-MAD's energies favour large dipoles more than r²SCAN's do, so it probably exaggerates differences between layers. The slab's free faces can set its gap. The melt's height is fixed by an assumed volume for each oxide, which the added thickness mostly repeats.", "note": "This is one small glass. Its step scatters from glass to glass by 0.6 to 1.2 V, depending on the layer, so only the mean of many is a prediction. A state's shares are as the DFT code divides it among the atoms, and another division would give other shares.", "zero_of_the_shifts": "The blank only adds HfO₂ to HfO₂, which should shift nothing, yet its vacuum step lies 0.41 ± 0.05 V from that of the stack with no layer, for an unknown cause. So the zero of these shifts is unsure by about that much, and those from the blank were mostly more negative than the measured ones.", "threshold_shift_of_all_cells_V": {"mean": -1.386, "standard_error": 0.094, "cells": 127, "mean_from_the_stack_with_no_layer": -0.976}, "r2SCAN": {"vacuum_step_hafnia_less_silica_eV": -0.34, "slab_gap_eV": 4.191, "highest_filled_state_shares": {"O": 0.94, "Si": 0.02, "Hf": 0.02, "Ba": 0.01, "Mg": 0.01}, "lowest_empty_state_shares": {"O": 0.4, "Si": 0.0, "Hf": 0.6, "Ba": 0.0, "Mg": 0.0}, "threshold_shift_V": -1.488, "largest_force_left_eV_per_angstrom": 0.077, "dopants": {"Ba": {"effective_coordination_number": 5.54, "oxygen_bond_angstrom": 2.723, "share_of_its_oxygens_on_Si": 0.72, "share_of_its_oxygens_on_Hf": 0.28}, "Mg": {"effective_coordination_number": 4.03, "oxygen_bond_angstrom": 2.014, "share_of_its_oxygens_on_Si": 0.67, "share_of_its_oxygens_on_Hf": 0.33}}, "Si_O_Si_bridges": 40, "oxygens_on_one_Si": 16, "O_O_bonds": 0}, "structure_from_the_learned_potentials": {"cell_angstrom": [10.5, 10.5, 30.0], "elements": "O Si O O O O Si O O O Si O O O Si O O Si O Si O Si O O O Si O Si Si O Si Si O O O O Si O O O O O Si O O O O O Si Si Si Si O O O O O O O O Si O O Si Si Si O O Si O Si O O Hf O Hf Hf Hf Hf O Hf O Hf Hf O O Hf O Hf O Hf O Hf O O Hf O O O Hf O Hf O O O O O O O O O O Hf O O O O O O O O O O O Hf Hf Hf O Hf O O Hf O O O O Hf O Hf O Hf O O O O Ba O Mg Mg Mg Mg O O O O Ba O Ba Ba O Ba O Ba O O Mg O Mg", "tags": "010100001001101001000101011101000010001111011110110101011011111010010011112211221221121212112222111112212221122121222111122212211112121112222121111111111111111111111111", "positions_angstrom": [[2.121, 7.28, 5.205], [7.008, 8.523, 9.852], [10.264, 1.556, 7.94], [4.923, 1.615, 14.697], [2.691, 8.242, 7.694], [8.355, 8.876, 6.76], [4.831, 10.38, 6.089], [0.05, 10.174, 5.979], [7.135, 8.801, 14.565], [6.27, 8.581, 8.328], [0.687, 0.964, 6.716], [10.432, 7.911, 11.67], [1.547, 2.513, 9.735], [10.127, 7.461, 5.576], [10.006, 6.622, 12.52], [0.096, 8.623, 7.992], [5.405, 4.219, 6.355], [5.468, 6.168, 10.072], [1.073, 3.748, 7.545], [0.381, 2.865, 8.699], [3.674, 9.359, 5.51], [9.403, 3.924, 11.205], [3.021, 3.514, 5.682], [5.958, 9.373, 10.672], [0.8, 4.905, 5.221], [6.441, 4.21, 14.863], [7.485, 3.156, 14.159], [8.611, 8.819, 13.974], [0.868, 6.426, 5.789], [7.991, 3.195, 11.54], [1.425, 3.586, 5.97], [3.498, 0.993, 8.311], [4.831, 1.484, 5.615], [4.603, 10.494, 7.681], [6.906, 6.906, 10.277], [6.742, 6.724, 6.598], [9.913, 8.779, 6.53], [4.023, 2.496, 7.914], [3.327, 0.391, 9.789], [6.448, 1.253, 12.588], [1.384, 1.316, 12.983], [0.027, 3.383, 12.254], [6.857, 8.356, 6.842], [5.233, 4.866, 11.052], [4.282, 2.662, 12.306], [9.808, 3.739, 9.618], [4.291, 7.219, 10.307], [1.055, 6.288, 7.408], [4.558, 4.24, 12.414], [7.71, 2.207, 12.832], [1.317, 7.613, 8.298], [9.579, 9.245, 11.16], [0.813, 2.128, 5.567], [0.207, 10.324, 10.966], [2.126, 0.716, 7.459], [0.833, 6.018, 13.243], [4.032, 10.456, 12.812], [6.137, 9.443, 5.846], [9.091, 1.411, 13.092], [1.53, 7.198, 9.779], [2.345, 5.71, 13.819], [9.317, 5.512, 11.572], [5.401, 4.699, 13.692], [5.452, 5.758, 6.968], [0.056, 2.138, 13.367], [3.242, 7.932, 6.177], [4.287, 6.706, 6.362], [3.135, 5.065, 12.513], [4.372, 2.923, 6.37], [5.309, 5.519, 8.575], [4.875, 1.291, 13.14], [8.564, 8.943, 9.895], [4.31, 4.68, 21.128], [8.102, 5.967, 19.526], [2.602, 3.474, 22.774], [4.352, 4.888, 23.26], [4.15, 5.837, 19.425], [9.65, 3.18, 20.585], [4.352, 10.135, 23.273], [6.106, 6.0, 22.979], [6.158, 8.849, 20.741], [9.601, 3.47, 22.778], [0.852, 4.885, 23.26], [2.757, 8.703, 20.648], [2.618, 4.494, 19.045], [2.602, 0.748, 22.977], [9.471, 8.762, 20.665], [4.351, 8.761, 24.745], [0.844, 0.643, 18.974], [7.848, 3.512, 24.732], [4.34, 0.756, 19.119], [4.685, 7.574, 20.267], [9.603, 2.219, 24.362], [2.601, 8.722, 22.79], [4.348, 3.516, 24.73], [0.853, 10.133, 23.273], [7.847, 2.173, 20.681], [1.062, 6.11, 17.262], [0.857, 1.997, 20.768], [0.867, 5.697, 19.16], [7.801, 0.864, 16.957], [7.854, 4.886, 23.263], [0.852, 6.32, 24.79], [7.878, 10.023, 21.168], [4.352, 1.077, 24.79], [6.099, 3.475, 22.776], [6.1, 8.723, 22.79], [0.838, 4.579, 21.056], [7.886, 4.643, 21.132], [0.853, 1.076, 24.792], [0.855, 3.514, 24.73], [2.589, 1.883, 18.892], [2.602, 7.467, 24.369], [9.958, 7.042, 19.769], [7.858, 6.319, 24.793], [9.602, 0.742, 22.982], [6.104, 0.748, 22.979], [7.502, 6.685, 17.836], [4.544, 0.585, 17.197], [9.496, 9.919, 19.063], [0.866, 9.567, 21.046], [9.603, 5.998, 22.975], [9.6, 8.719, 22.788], [4.352, 6.321, 24.789], [6.11, 3.301, 20.563], [7.851, 10.133, 23.275], [6.102, 2.224, 24.36], [9.577, 4.585, 18.992], [2.56, 3.144, 20.61], [6.098, 2.062, 18.863], [4.371, 2.173, 20.733], [2.603, 2.224, 24.359], [4.37, 9.97, 21.131], [2.601, 6.0, 22.974], [4.408, 6.298, 17.442], [2.313, 6.938, 19.871], [7.894, 0.886, 18.995], [7.852, 1.074, 24.795], [9.604, 7.466, 24.369], [0.852, 8.761, 24.745], [6.104, 7.469, 24.371], [6.084, 4.897, 19.204], [7.847, 8.76, 24.746], [2.662, 9.848, 19.074], [0.785, 0.638, 17.051], [9.735, 5.047, 15.778], [7.671, 7.527, 20.702], [5.989, 1.692, 16.46], [9.626, 0.766, 15.993], [2.786, 6.181, 16.363], [4.301, 9.118, 9.594], [2.993, 7.094, 14.392], [7.198, 5.499, 15.414], [10.484, 2.482, 14.947], [9.73, 9.618, 14.812], [6.136, 8.699, 16.841], [6.218, 9.954, 19.097], [5.345, 8.228, 12.878], [2.476, 5.008, 9.873], [9.116, 7.191, 13.768], [2.664, 2.217, 16.05], [5.758, 3.635, 16.221], [1.563, 9.338, 13.56], [9.663, 1.953, 18.905], [2.292, 4.722, 15.075], [1.743, 1.024, 10.964], [8.521, 9.357, 12.416], [6.177, 5.351, 17.193]]}, "structure_after_r2SCAN": {"cell_angstrom": [10.5, 10.5, 30.0], "elements": "O Si O O O O Si O O O Si O O O Si O O Si O Si O Si O O O Si O Si Si O Si Si O O O O Si O O O O O Si O O O O O Si Si Si Si O O O O O O O O Si O O Si Si Si O O Si O Si O O Hf O Hf Hf Hf Hf O Hf O Hf Hf O O Hf O Hf O Hf O Hf O O Hf O O O Hf O Hf O O O O O O O O O O Hf O O O O O O O O O O O Hf Hf Hf O Hf O O Hf O O O O Hf O Hf O Hf O O O O Ba O Mg Mg Mg Mg O O O O Ba O Ba Ba O Ba O Ba O O Mg O Mg", "tags": "010100001001101001000101011101000010001111011110110101011011111010010011112211221221121212112222111112212221122121222111122212211112121112222121111111111111111111111111", "positions_angstrom": [[2.121, 7.28, 5.205], [7.026, 8.534, 9.838], [10.264, 1.556, 7.94], [5.088, 1.656, 14.587], [2.691, 8.242, 7.694], [8.355, 8.876, 6.76], [4.831, 10.38, 6.089], [0.05, 10.174, 5.979], [7.267, 8.919, 14.588], [6.27, 8.581, 8.328], [0.687, 0.964, 6.716], [10.506, 8.025, 11.616], [1.571, 2.528, 9.707], [10.127, 7.461, 5.576], [10.107, 6.738, 12.48], [0.096, 8.623, 7.992], [5.405, 4.219, 6.355], [5.489, 6.18, 10.065], [1.073, 3.748, 7.545], [0.381, 2.865, 8.699], [3.674, 9.359, 5.51], [9.458, 4.029, 11.18], [3.021, 3.514, 5.682], [5.994, 9.382, 10.677], [0.8, 4.905, 5.221], [6.548, 4.292, 14.729], [7.511, 3.141, 14.08], [8.731, 8.938, 13.964], [0.868, 6.426, 5.789], [8.04, 3.308, 11.492], [1.425, 3.586, 5.97], [3.498, 0.993, 8.311], [4.831, 1.484, 5.615], [4.603, 10.494, 7.681], [6.929, 6.915, 10.261], [6.742, 6.724, 6.598], [9.913, 8.779, 6.53], [4.023, 2.496, 7.914], [3.336, 0.404, 9.793], [6.531, 1.287, 12.425], [1.427, 1.352, 12.918], [0.098, 3.47, 12.197], [6.857, 8.356, 6.842], [5.274, 4.842, 10.984], [4.334, 2.653, 12.24], [9.842, 3.796, 9.592], [4.32, 7.228, 10.333], [1.055, 6.288, 7.408], [4.604, 4.232, 12.343], [7.775, 2.251, 12.73], [1.317, 7.613, 8.298], [9.602, 9.323, 11.116], [0.813, 2.128, 5.567], [0.175, 10.435, 10.843], [2.126, 0.716, 7.459], [0.942, 6.124, 13.172], [4.143, 10.441, 12.78], [6.137, 9.443, 5.846], [9.168, 1.482, 12.977], [1.55, 7.168, 9.766], [2.446, 5.77, 13.716], [9.386, 5.619, 11.555], [5.459, 4.748, 13.59], [5.452, 5.758, 6.968], [0.119, 2.212, 13.293], [3.242, 7.932, 6.177], [4.287, 6.706, 6.362], [3.17, 5.031, 12.43], [4.372, 2.923, 6.37], [5.309, 5.519, 8.575], [4.985, 1.292, 13.042], [8.575, 8.957, 9.873], [4.595, 5.046, 20.966], [8.384, 6.267, 19.32], [2.887, 3.812, 22.614], [4.637, 5.227, 23.1], [4.421, 6.157, 19.25], [9.932, 3.509, 20.434], [4.637, 10.474, 23.114], [6.391, 6.339, 22.82], [6.436, 9.176, 20.59], [9.886, 3.809, 22.618], [1.137, 5.224, 23.1], [3.042, 9.018, 20.489], [2.893, 4.817, 18.868], [2.887, 1.087, 22.818], [9.74, 9.067, 20.502], [4.636, 9.1, 24.585], [1.113, 0.921, 18.884], [8.133, 3.851, 24.573], [4.615, 1.087, 19.026], [4.977, 7.962, 19.932], [9.888, 2.558, 24.202], [2.886, 9.061, 22.63], [4.634, 3.855, 24.571], [1.138, 10.472, 23.114], [8.125, 2.516, 20.544], [1.302, 6.419, 17.099], [1.135, 2.323, 20.649], [1.144, 6.034, 18.996], [8.043, 1.158, 16.863], [8.139, 5.224, 23.104], [1.137, 6.659, 24.631], [8.156, 10.345, 21.014], [4.638, 1.416, 24.63], [6.384, 3.814, 22.616], [6.385, 9.062, 22.63], [1.12, 4.911, 20.892], [8.171, 4.988, 20.961], [1.138, 1.414, 24.632], [1.14, 3.853, 24.571], [2.853, 2.193, 18.76], [2.887, 7.806, 24.209], [10.225, 7.358, 19.596], [8.143, 6.658, 24.634], [9.887, 1.081, 22.822], [6.389, 1.087, 22.82], [7.807, 6.853, 17.576], [4.793, 0.808, 17.113], [9.749, 10.222, 18.917], [1.141, 9.901, 20.855], [9.888, 6.337, 22.816], [9.885, 9.058, 22.629], [4.637, 6.66, 24.629], [6.384, 3.641, 20.421], [8.136, 10.472, 23.116], [6.388, 2.562, 24.201], [9.87, 4.888, 18.811], [2.821, 3.482, 20.455], [6.35, 2.375, 18.762], [4.632, 2.526, 20.618], [2.888, 2.563, 24.2], [4.649, 10.3, 20.974], [2.886, 6.339, 22.815], [4.665, 6.539, 17.246], [2.6, 7.244, 19.743], [8.157, 1.202, 18.881], [8.137, 1.413, 24.635], [9.889, 7.805, 24.209], [1.137, 9.1, 24.585], [6.389, 7.808, 24.211], [6.355, 5.208, 19.042], [8.132, 9.099, 24.587], [2.942, 10.163, 18.938], [1.038, 0.824, 16.956], [9.907, 5.19, 15.76], [7.925, 7.86, 20.446], [6.226, 1.859, 16.291], [9.833, 0.927, 15.95], [3.02, 6.293, 16.218], [4.308, 9.145, 9.684], [3.17, 7.14, 14.224], [7.368, 5.572, 15.189], [10.561, 2.596, 14.857], [9.86, 9.762, 14.76], [6.213, 8.907, 16.834], [6.511, 10.285, 18.965], [5.529, 8.204, 12.908], [2.547, 4.982, 9.784], [9.264, 7.321, 13.753], [2.88, 2.354, 15.938], [5.854, 3.794, 16.109], [1.704, 9.41, 13.643], [9.952, 2.254, 18.783], [2.394, 4.823, 15.003], [1.752, 1.053, 10.938], [8.565, 9.417, 12.39], [6.415, 5.542, 17.006]]}, "run_times": ["melt and quench of 2 cells with the learned potential PET-MAD, 64 runs (168 atoms): 2,081 to 5,093 s each on 4 vCPUs (AMD EPYC, Intel Xeon).", "r²SCAN relaxation, 127 runs (168 atoms): 87 to 958 s each on 16 vCPUs (AMD EPYC, Intel Xeon).", "HSE06 single point, 4 runs (168 atoms): 447 to 773 s each on 16 vCPUs (AMD EPYC, Intel Xeon)."]}